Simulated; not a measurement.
{"formula": "Ba4Ga2O7", "space_group": "P2_1/c", "property": "point defect", "of": {"defect": "K on Ba's site", "site": ["Ba", "4e", 0.2503, 0.5452, 0.7945]}, "method": {"name": "DD-RSH-CAM supercell at one k-point, with the atoms held where r²SCAN left them after a search in PBEsol, and corrected for its size", "program": "VASP 6.6.1, with our DFT code for the band gap and the permittivities, and pydefect 0.10.1 for the correction", "known_error": "Four deep acceptors' levels were 0.4 to 1.2 eV deeper than measured."}, "notes": ["This K has no valence electron left to give once the defect's charge is −1, so at +1 the further holes are on the host's atoms. Only the nearest neighbours are listed, so longer bonds may be left out.", "The remaining notes are on the crystal's structure and ground state.", "The gap in r²SCAN is typically 20 to 30% too narrow, by our tests."], "caution": "Some of these results are doubtful; see the notes after them.", "structure": {"cell": {"a": 17.72, "b": 10.683, "c": 7.293, "beta": 98.77}, "sites": [["Ba", "4e", 0.0773, 0.0841, 0.6754], ["Ba", "4e", 0.0964, 0.7144, 0.5066], ["Ba", "4e", 0.2452, 0.2142, 0.9566], ["Ba", "4e", 0.2503, 0.5452, 0.7945], ["Ba", "4e", 0.4043, 0.7365, 0.5486], ["Ba", "4e", 0.4194, 0.1044, 0.6696], ["Ga", "4e", 0.0661, 0.0737, 0.2036], ["Ga", "4e", 0.2652, 0.5599, 0.299], ["Ga", "4e", 0.4106, 0.071, 0.187], ["O", "2a", 0, 0, 0], ["O", "4e", 0.0064, 0.6559, 0.1816], ["O", "4e", 0.1001, 0.5682, 0.8381], ["O", "4e", 0.1418, 0.1848, 0.1793], ["O", "4e", 0.1827, 0.5344, 0.4186], ["O", "4e", 0.2609, 0.0613, 0.6176], ["O", "4e", 0.2842, 0.7196, 0.2319], ["O", "4e", 0.3445, 0.1773, 0.2837], ["O", "4e", 0.3524, 0.0023, 0.9682], ["O", "4e", 0.4254, 0.5638, 0.8481], ["O", "4e", 0.4946, 0.1603, 0.1497]], "relaxed_in": "r²SCAN", "starting_structure": "a measured one from the Crystallography Open Database"}, "values": {"host_band_gap_eV": 6.56, "stable_charges": [1, 0, -1], "further_charges_may_be_stable": true, "transition_levels": [{"charges": "+1/0", "above_valence_band_eV": 1.36, "below_conduction_band_eV": 5.2}, {"charges": "0/-1", "above_valence_band_eV": 2.04, "below_conduction_band_eV": 4.53}]}, "ground_state": {"method": "r²SCAN", "program": "our DFT code", "energy_above_hull_meV_per_atom": 0, "magnetic_order": "none"}, "notes_on_the_results": {"notes": ["Charges from +1 to −1 were calculated, in a supercell of 156 atoms whose images lie 12.9 Å apart. There, at one mean-value k-point, away from Γ, VASP relaxed twelve defect structures with PBEsol, and then, with r²SCAN, the best at each charge that the defect held. A relaxation stops, often at its first step in the second functional, once it is predicted to gain under 4 meV more in the first or 8 meV in the second, and that gain is counted. One that runs out of steps may have up to 50 meV left. The size correction (after Kumagai and Oba) uses a static permittivity taken as 22 to 23 by axis. In our DFT code's perturbation theory with r²SCAN a polar vibration is too near zero in frequency to fix the permittivity, and that vibration is taken as real and very soft. Of three sites it is on the one that is lowest at a charge of −1, by 0.01 and 0.14 eV in PBEsol. Its other charges were started only there, and on another site its levels may differ. Of the six sites that Ba has, only three were calculated.", "VASP then ran DD-RSH-CAM on three of the defect's structures and on the perfect cell, with the atoms held. Those are the states that were stable in r²SCAN or might become so, and the hybrid hasn't tested any other charge. The valence-band top is the perfect cell's highest level, moved by r²SCAN's step from its k-point to the true top, and the gap of 6.6 eV is DD-RSH-CAM's by our DFT code. DD-RSH-CAM's share of exact exchange falls from 100% at short range to 27% at long range, which is the inverse of the crystal's electronic permittivity, and is half way between at 0.4 Å.", "As the Fermi level rises through the gap, the defect's charge goes from +1 to 0, then −1. (+1/0) lies 1.36 eV above the valence-band top and 5.20 eV below the conduction-band bottom. (0/−1) lies 2.04 eV above the valence-band top and 4.53 eV below the conduction-band bottom.", "Counting from the valence-band top, the study from r²SCAN's energies, in HSE06's gap of 5.0 eV, has (0/−1) at 1.05 eV. That puts (0/−1) 3.99 eV below HSE06's conduction-band bottom. That study's energy at a charge of 0 isn't plain r²SCAN's, whose self-interaction tends to spread a carrier. The trapped hole's energy is taken from its orbital, as calculated in the same structure without that carrier.", "At a charge of −1, it has 8 O at 2.63 to 3.18 Å, where Ba had 8 O at 2.60 to 3.24 Å. At a charge of 0, with one unpaired electron and 87% of the atoms' spin on one O, it has 8 O at 2.68 to 3.17 Å and 1 Ga at 3.25 Å, where Ba had 8 O at 2.60 to 3.24 Å and 1 Ga at 3.30 Å. At a charge of +1, it has 7 O at 2.58 to 3.12 Å, where Ba had 7 O at 2.60 to 3.15 Å (of which 1 O is now 3.30 Å away), and lies 0.3 Å off the site, and one O atom has moved 1.9 Å off its site, and two O have formed a bond of 1.55 Å.", "At a charge of +1, DD-RSH-CAM leaves a force of 1.2 eV/Å, net of any in the perfect cell, on an atom, so that state might gain up to some tenths of an eV by relaxing. With self-interaction taken out, the study in r²SCAN traps a hole 1.05 eV from the valence-band top, at a charge of 0. Methods can differ by half an eV or more on such a carrier, even on one structure.", "No starting structure put a second hole into the first one's distortion, so a state with two may lie lower than any here, which would deepen its level or add one.", "In the study in r²SCAN, the last hole at a charge of +1 is bound hardly more deeply, if at all, than one that traps itself in the perfect crystal, which gains 0.75 eV with its self-interaction avoided. So it may belong or pass to the host, and that charge may not be stable. In our tests on nine oxides of Zn, Cd or main-group metals, DD-RSH-CAM's gap was always wider than the measured one, by 0.7 eV on average. So this gap may be too wide, and levels may lie nearer one edge or both than is given."]}, "run_times": {"this_property": ["Our DFT code, r²SCAN DFPT permittivity and Born charges with their ground state (78 atoms, 12 k-points, further k-points of its own for the field's response): 2.6 min on 16 vCPUs (Intel Xeon).", "Our DFT code, RPA@r²SCAN dielectric matrix at one q-point with its ground state (78 atoms, 2 k-points, 5,693 empty bands, 100 eV screening cutoff): 30 min on 16 vCPUs (AMD EPYC).", "Our DFT code, DD-RSH-CAM single point (78 atoms, 4 k-points): 13 min on 32 vCPUs (AMD EPYC).", "Our DFT code, DD-RSH-CAM's screened stand-in single point with band energies (78 atoms, 4 k-points, bands at 1 k-point): 16 min on 32 vCPUs (AMD EPYC).", "Our DFT code, r²SCAN single point (78 atoms, 12 k-points): 63 s on 4 vCPUs (Intel Xeon 6975P-C).", "Our DFT code, HSE06 single point with band energies (78 atoms, 4 k-points, bands at 1 k-point): 11 min on 32 vCPUs (AMD EPYC).", "Our DFT code, r²SCAN single point with band energies (78 atoms, 16 k-points, bands at 4 k-points): 1.9 min on 16 vCPUs (Intel Xeon).", "Our DFT code, r²SCAN DFPT Γ-point phonons, permittivity and Born charges with their ground state (78 atoms, 12 k-points, further k-points of its own for the field's response): 18 min on 16 vCPUs (AMD EPYC).", "pydefect, finite-size charge corrections, 24 runs: 2 to 9 s each on 4 vCPUs, summing to 93 s.", "Its runs, timed or not, include those on the perfect crystal, and the semilocal search for the defect's structures."]}}